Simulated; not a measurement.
{"formula": "AgPS4", "space_group": "P-1", "property": "refractive index and optical absorption", "method": {"name": "r²SCAN+rVV10 by independent particles, moved to HSE06's gap, without excitons, local fields, phonons or spin–orbit coupling", "program": "dft", "known_error": "In our tests on 54 crystals with direct gaps over 1.2 eV, it missed the refractive index measured below the gap by 3% on average, while Abbe numbers were about a quarter too high, and absorption near the edge was often only half the measured."}, "notes": ["Local fields would lower the index and the absorption most for light polarised perpendicular to its chains.", "The onsets share the error of HSE06's gap. In our tests on 80 compounds of Cu or Ag, HSE06 missed the measured gap by 0.35 eV on average, and was usually too narrow.", "Coordinates of k are in the reciprocal axes of the conventional cell.", "The remaining notes are on the crystal's structure and ground state.", "r²SCAN+rVV10 puts Cu's and Ag's filled d levels too high, so such a compound's gap is typically 0.6 to 1.1 eV too narrow, and can close."], "caution": "Some of these results are doubtful; see the notes after them.", "structure": {"cell": {"a": 5.799, "b": 6.93, "c": 7.832, "alpha": 80.51, "beta": 91.74, "gamma": 81.06}, "sites": [["Ag", "1a", 0, 0, 0], ["Ag", "1h", 0.5, 0.5, 0.5], ["P", "2i", 0.212, 0.7378, 0.7413], ["S", "2i", 0.098, 0.257, 0.1438], ["S", "2i", 0.1843, 0.768, 0.4775], ["S", "2i", 0.332, 0.9678, 0.8293], ["S", "2i", 0.4333, 0.472, 0.8]], "relaxed_in": "r²SCAN+rVV10", "starting_structure": "a calculated one from the Alexandria database"}, "values": {"refractive_index_at_long_wavelengths": 2.67, "electronic_permittivity": 7.3, "refractive_index_at_589_nm": 3.39, "refractive_index_at_589_nm_by_polarisation": {"at 31° from a": 2.3, "at 53° from b": 2.67, "at 38° from c": 5.21}, "birefringence_at_long_wavelengths": 0.972, "birefringence_at_589_nm": 2.912, "abbe_number": null, "onset_of_direct_absorption_at_1_per_μm_eV": 1.58, "onset_above_band_gap_eV": 0.43, "onset_of_direct_absorption_at_10_per_μm_eV": 1.96, "direct_absorption_at_589_nm_per_μm": 18, "efficiency_of_an_ideal_solar_cell_0.5_μm_thick_by_direct_absorption_percent": 20.5}, "ground_state": {"method": "r²SCAN+rVV10", "program": "dft", "energy_above_hull_meV_per_atom": 89, "magnetic_order": "none"}, "notes_on_the_results": {"notes": ["Every transition is moved up by 0.62 eV, which makes the least direct gap 1.55 eV, as in HSE06. The band gap in HSE06 is 1.15 eV, and without phonons nothing is absorbed between the two.", "The transition across r²SCAN+rVV10's least direct gap, at a point near k = (0.35, 0.14, −0.07), is weak: its Kane energy 2|p|²/m is 0.07 eV, as a mean over polarisations. The first transition at that point whose mean Kane energy is 1 eV or more lies 0.55 eV higher.", "Some polarisation reaches 1 per μm at 1.55 eV, and at 1.70 eV all of them do, a spread of 0.14 eV. The first polarisation lies at 43° from a and the last at 40° from b, 88° apart.", "Up to 9 eV, the mean ε₂, smoothed, has peaks of 8.3 at 2.2 eV and 10 at 2.6 eV.", "Light of 589 nm lies above the direct gap, so the index there is the real part of a complex one, which we haven't tested and which can change fast with the wavelength. The mean index rises by 0.0217 from 656 to 486 nm, for an Abbe number of 110.5, which doesn't count, since the crystal absorbs at or near those wavelengths.", "The mean indices, the absorption, its onsets and the efficiency are from n and k averaged over the three principal polarisations, whose permittivities are the eigenvalues of the complex tensor. The electronic permittivity is the mean of those eigenvalues in the static limit, and so needn't be the mean index squared. At 589 nm the three polarisations have indices of 2.30, 2.67 and 5.21, and coefficients 4πk/λ of 16, 5.3 and 31 per μm. The onsets that are given for single polarisations are for linear ones, which needn't be these. Where the polarisations differ much, a real film or powder can be far from their mean, depending on its grains' size and orientation.", "Sunlight (AM1.5G) offers 42.5 mA/cm² above the band gap of 1.15 eV, of which a film 500 nm thick on a mirror, with no reflection at its front, absorbs 26.4 by direct transitions. With only the radiative loss of a perfect absorber with that gap, a film's efficiency would be 20.5%. With so indirect a gap a real film also absorbs with a phonon's help, as silicon does, and could be far more efficient.", "The remaining notes are on the crystal's structure and ground state.", "The crystal's relaxation moved far from the starting structure."]}, "run_times": {"this_property": ["HSE06 single point with band energies (12 atoms, 60 k-points, bands at 8 k-points): 24 s on 32 vCPUs (AMD EPYC).", "r²SCAN+rVV10 single point with independent-particle optics, 2 runs (12 atoms, 120 k-points): 19 s (1 k-point for the optics, 19 empty bands) and 3.6 min (56 empty bands) on 16 vCPUs (AMD EPYC).", "Together these used 76 vCPU-minutes."]}}